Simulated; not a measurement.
{"series": "The ions of YCl₃₋ₙIₙ, in the gas", "what_changes": "the number of Cl ligands that I replaces, n", "about": "These values are gathered from the members' own records, and the series may have further members that aren't given here. A pair of members is compared in the methods that have both. The methods disagree on it if two put it in opposite orders, each by more than any stated margin, and it's otherwise too close to tell if one is within that margin. Signs are counted likewise. A percentage is null where the mean size is within the margin. Agreement between methods doesn't show that they're right.", "quantities": [{"quantity": "the vertical ionisation energy, in eV", "methods_and_checks": ["Single points in PySCF, in a triple-zeta basis with diffuse functions (quadruple zeta for CCSD(T)), on ωB97X-D3(BJ) structures, with a shared spin–orbit shift and, unless the value is vertical, zero-point energy. A member may never have been made. The check that follows covers only the members that are marked as within it. On 24 measured vertical ionisation energies of transition metals' compounds (d⁰ and d¹⁰ halides and oxides, metallocenes and two carbonyls), ωB97M-V is off by a mean of 0.22 eV (2.3%), which passes the limit of 5% that was set beforehand, as do its trends."], "members": [{"member": "YCl3", "ωB97M-V": 11.57, "PBE0-D3(BJ)": 10.98, "r²SCAN-D4": 10.68, "B2GP-PLYP-D3(BJ)": 11.35, "CCSD(T)": 11.66}, {"member": "YCl2I", "ωB97M-V": 9.87, "PBE0-D3(BJ)": 9.82, "r²SCAN-D4": 9.67, "B2GP-PLYP-D3(BJ)": 9.89, "CCSD(T)": 9.94}, {"member": "YI3", "ωB97M-V": 9.64, "PBE0-D3(BJ)": 9.14, "r²SCAN-D4": 8.96, "B2GP-PLYP-D3(BJ)": 9.38, "CCSD(T)": 9.58}], "agreement": {"margin": 0.05, "all methods": {"on_each_member's_sign": {"agree": 3, "disagree": 0}, "on_each_pair's_order": {"agree": 3, "disagree": 0}}, "PBE0-D3(BJ) against ωB97M-V": {"on_each_member's_sign": {"agree": 3, "disagree": 0}, "on_each_pair's_order": {"agree": 3, "disagree": 0}, "mean_difference": -0.38, "mean_absolute_difference_as_percent_of_the_mean_size": 3.7, "mean_absolute_difference_in_changes_between_members_as_percent_of_their_mean_size": 28.0}, "r²SCAN-D4 against ωB97M-V": {"on_each_member's_sign": {"agree": 3, "disagree": 0}, "on_each_pair's_order": {"agree": 3, "disagree": 0}, "mean_difference": -0.59, "mean_absolute_difference_as_percent_of_the_mean_size": 5.7, "mean_absolute_difference_in_changes_between_members_as_percent_of_their_mean_size": 35.8}, "B2GP-PLYP-D3(BJ) against ωB97M-V": {"on_each_member's_sign": {"agree": 3, "disagree": 0}, "on_each_pair's_order": {"agree": 3, "disagree": 0}, "mean_difference": -0.153, "mean_absolute_difference_as_percent_of_the_mean_size": 1.6, "mean_absolute_difference_in_changes_between_members_as_percent_of_their_mean_size": 14.5}, "CCSD(T) against ωB97M-V": {"on_each_member's_sign": {"agree": 3, "disagree": 0}, "on_each_pair's_order": {"agree": 3, "disagree": 0}, "mean_difference": 0.0333, "mean_absolute_difference_as_percent_of_the_mean_size": 0.7, "mean_absolute_difference_in_changes_between_members_as_percent_of_their_mean_size": 7.8}}}, {"quantity": "the adiabatic ionisation energy, in eV", "methods_and_checks": ["Single points in PySCF, in a triple-zeta basis with diffuse functions (quadruple zeta for CCSD(T)), on ωB97X-D3(BJ) structures, with a shared spin–orbit shift and, unless the value is vertical, zero-point energy. A member may never have been made. Each ion has the lowest form that any start reached. Other isomers weren't searched for, and may lie lower. The check that follows covers only the members that are marked as within it. On 23 measured adiabatic ionisation energies of transition metals' compounds (small oxides, carbonyls, Cp compounds and three monofluorides), ωB97M-V is off by a mean of 0.22 eV (2.9%), which passes the limit of 5% that was set beforehand, as do its trends."], "members": [{"member": "YCl3", "ωB97M-V": 10.6, "PBE0-D3(BJ)": 10.4, "r²SCAN-D4": 10.32, "B2GP-PLYP-D3(BJ)": 10.6, "CCSD(T)": 10.72}, {"member": "YCl2I", "ωB97M-V": 9.47, "PBE0-D3(BJ)": 9.38, "r²SCAN-D4": 9.33, "B2GP-PLYP-D3(BJ)": 9.49, "CCSD(T)": 9.58}, {"member": "YI3", "ωB97M-V": 9.05, "PBE0-D3(BJ)": 8.86, "r²SCAN-D4": 8.85, "B2GP-PLYP-D3(BJ)": 8.97, "CCSD(T)": 9.11}], "agreement": {"margin": 0.05, "all methods": {"on_each_member's_sign": {"agree": 3, "disagree": 0}, "on_each_pair's_order": {"agree": 3, "disagree": 0}}, "PBE0-D3(BJ) against ωB97M-V": {"on_each_member's_sign": {"agree": 3, "disagree": 0}, "on_each_pair's_order": {"agree": 3, "disagree": 0}, "mean_difference": -0.16, "mean_absolute_difference_as_percent_of_the_mean_size": 1.6, "mean_absolute_difference_in_changes_between_members_as_percent_of_their_mean_size": 7.1}, "r²SCAN-D4 against ωB97M-V": {"on_each_member's_sign": {"agree": 3, "disagree": 0}, "on_each_pair's_order": {"agree": 3, "disagree": 0}, "mean_difference": -0.207, "mean_absolute_difference_as_percent_of_the_mean_size": 2.1, "mean_absolute_difference_in_changes_between_members_as_percent_of_their_mean_size": 9.0}, "B2GP-PLYP-D3(BJ) against ωB97M-V": {"on_each_member's_sign": {"agree": 3, "disagree": 0}, "on_each_pair's_order": {"agree": 3, "disagree": 0}, "mean_difference": -0.02, "mean_absolute_difference_as_percent_of_the_mean_size": 0.3, "mean_absolute_difference_in_changes_between_members_as_percent_of_their_mean_size": 6.5}, "CCSD(T) against ωB97M-V": {"on_each_member's_sign": {"agree": 3, "disagree": 0}, "on_each_pair's_order": {"agree": 3, "disagree": 0}, "mean_difference": 0.0967, "mean_absolute_difference_as_percent_of_the_mean_size": 1.0, "mean_absolute_difference_in_changes_between_members_as_percent_of_their_mean_size": 3.9}}}, {"quantity": "the adiabatic electron affinity, in eV", "methods_and_checks": ["Single points in PySCF, in a triple-zeta basis with diffuse functions (quadruple zeta for CCSD(T)), on ωB97X-D3(BJ) structures, with a shared spin–orbit shift and, unless the value is vertical, zero-point energy. A member may never have been made. Each ion has the lowest form that any start reached. Other isomers weren't searched for, and may lie lower. The check that follows covers only the members that are marked as within it. On 36 measured adiabatic electron affinities of transition metals' compounds (mostly oxides and carbonyls, with only two halides), ωB97M-V is off by a mean of 0.20 eV (9.8%), which passes the limit of 12% that was set beforehand, as do its trends."], "members": [{"member": "YCl3", "ωB97M-V": 1.45, "PBE0-D3(BJ)": 1.54, "r²SCAN-D4": 1.59, "B2GP-PLYP-D3(BJ)": 1.52, "CCSD(T)": 1.55}, {"member": "YCl2I", "ωB97M-V": 1.58, "PBE0-D3(BJ)": 1.65, "r²SCAN-D4": 1.71, "B2GP-PLYP-D3(BJ)": 1.62, "CCSD(T)": 1.66}, {"member": "YI3", "ωB97M-V": 1.86, "PBE0-D3(BJ)": 1.88, "r²SCAN-D4": 1.95, "B2GP-PLYP-D3(BJ)": 1.81, "CCSD(T)": 1.87}], "agreement": {"margin": 0.05, "all methods": {"on_each_member's_sign": {"agree": 3, "disagree": 0}, "on_each_pair's_order": {"agree": 3, "disagree": 0}}, "PBE0-D3(BJ) against ωB97M-V": {"on_each_member's_sign": {"agree": 3, "disagree": 0}, "on_each_pair's_order": {"agree": 3, "disagree": 0}, "mean_difference": 0.06, "mean_absolute_difference_as_percent_of_the_mean_size": 3.7, "mean_absolute_difference_in_changes_between_members_as_percent_of_their_mean_size": 17.1}, "r²SCAN-D4 against ωB97M-V": {"on_each_member's_sign": {"agree": 3, "disagree": 0}, "on_each_pair's_order": {"agree": 3, "disagree": 0}, "mean_difference": 0.12, "mean_absolute_difference_as_percent_of_the_mean_size": 7.4, "mean_absolute_difference_in_changes_between_members_as_percent_of_their_mean_size": 12.2}, "B2GP-PLYP-D3(BJ) against ωB97M-V": {"on_each_member's_sign": {"agree": 3, "disagree": 0}, "on_each_pair's_order": {"agree": 3, "disagree": 0}, "mean_difference": 0.02, "mean_absolute_difference_as_percent_of_the_mean_size": 3.3, "mean_absolute_difference_in_changes_between_members_as_percent_of_their_mean_size": 29.3}, "CCSD(T) against ωB97M-V": {"on_each_member's_sign": {"agree": 3, "disagree": 0}, "on_each_pair's_order": {"agree": 3, "disagree": 0}, "mean_difference": 0.0633, "mean_absolute_difference_as_percent_of_the_mean_size": 3.9, "mean_absolute_difference_in_changes_between_members_as_percent_of_their_mean_size": 22.0}}}, {"quantity": "the peak of the total cross section for ionisation by electrons, in Å²", "methods_and_checks": ["The binary-encounter-Bethe (BEB) model, on PySCF's Hartree–Fock orbitals with its threshold moved to DFT's ionisation energy, or on G₀W₀'s levels from ωB97X-D3(BJ). Both have core potentials beyond Ne. On 1 measured peak cross section of a transition metal's compound, BEB on Hartree–Fock's levels is off by 0.30 Å² (2.0%), but that is too few to judge."], "members": [{"member": "YCl3", "BEB on Hartree–Fock's levels": 13.1, "BEB on G₀W₀'s levels": 14.6}, {"member": "YCl2I", "BEB on Hartree–Fock's levels": 15.1, "BEB on G₀W₀'s levels": 16.7}, {"member": "YI3", "BEB on Hartree–Fock's levels": 19.5, "BEB on G₀W₀'s levels": 21.2}], "agreement": {"BEB on G₀W₀'s levels against BEB on Hartree–Fock's levels": {"on_each_member's_sign": {"agree": 3, "disagree": 0}, "on_each_pair's_order": {"agree": 3, "disagree": 0}, "mean_difference": 1.6, "mean_absolute_difference_as_percent_of_the_mean_size": 10.1, "mean_absolute_difference_in_changes_between_members_as_percent_of_their_mean_size": 3.1}}}, {"quantity": "the mean static electronic polarisability, in Å³", "methods_and_checks": ["ωB97M-V without its VV10 term, in PySCF, with all electrons in x2c-TZVPPall and diffuse functions. The polarisability is the electronic part alone, from the dipole in small static fields. The check that follows covers only the members that are marked as within it. On 16 measured polarisabilities (of hydrides, halides, three metallocenes and OsO4), ωB97M-V is off by a mean of 0.31 Å³ (3.6%), which passes the limit of 6% that was set beforehand, as do its trends."], "members": [{"member": "YCl3", "ωB97M-V": 11.7}, {"member": "YCl2I", "ωB97M-V": 15.1}, {"member": "YI3", "ωB97M-V": 21.9}]}]}